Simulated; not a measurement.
{"formula": "La12Fe5C15", "space_group": "P-62m", "property": "orbital make-up of the electronic states", "method": {"name": "r²SCAN, with Löwdin's projections of the states", "program": "our DFT code", "known_error": "In our tests on 61 crystals, our DFT code and VASP agreed within 0.05 eV on a centre and 1 point on a share nine times in ten, but another choice of orbitals often changes a share by 10 to 60% of itself, and typically moves a centre by 0.1 eV, or by 0.3 for an early metal's d and 0.7 for a metal's p."}, "notes": ["Our DFT code projects the states on free atoms' orbitals, made orthogonal by Löwdin's method, and our own script averages over energy, so counts and shares are approximate.", "A shell's centre is the mean energy of the middle 80% of its filled states, over all its element's atoms, and its marks are the means around their 10% and 90% points. Its count includes its share of the bonds, so a formally empty shell has one too.", "Energies are from the Fermi level, and states are counted down to −12 eV, or −17 for La 5d and C 2p. A shell may have gaps between its marks, so its centre is a mean and needn't be a level. Weight in a distant band can pull a mark far out, and the centre too.", "Densities of states are of both spins, and are converged to about 5%, except beside narrow peaks and in dips. Those at the Fermi level are averaged over about 0.1 eV, so beside a steep edge they take in its tail.", "The rest of the states lies in shells that aren't named, such as most elements' outer s, or in no orbital, as between the atoms. Most metals' empty p shells aren't projected on, so their neighbours' counts and shares take in part of that weight.", "The d shell of La is wide enough to take in part of the neighbours' states, so its weight in the filled states and at the Fermi level can be too high.", "The f shell of La is empty in the free atom, so its count is mixed in from other states, and its weight in the filled states and at the Fermi level depends much on the projection.", "The remaining notes are on the crystal's structure and ground state.", "r²SCAN puts the magnetic metals Cr, Fe and Co too low in energy beside many of their compounds, so one that has been made can seem unstable, most of all where that element is among its competing phases.", "r²SCAN can give a metal moments that are too large, or that the real one lacks, and can choose the wrong order."], "caution": "The crystal's structure or ground state is in some doubt; see the notes after the results.", "structure": {"cell": {"a": 10.88, "c": 5.481}, "sites": [["La", "3f", 0.2121, 0, 0], ["La", "3f", 0.5772, 0, 0], ["La", "6k", 0.1857, 0.4582, 0.5], ["Fe", "2c", "1/3", "2/3", 0], ["Fe", "3g", 0.8475, 0, 0.5], ["C", "3g", 0.1901, 0, 0.5], ["C", "3g", 0.5609, 0, 0.5], ["C", "3g", 0.6837, 0, 0.5], ["C", "6j", 0.193, 0.4848, 0]], "relaxed_in": "r²SCAN", "starting_structure": "a guess, made by putting other elements into a known structure and scaling its cell"}, "values": {"filled_shells": {"La 5d": {"electrons_per_atom": 2.0, "centre_eV": -2.94, "lower_mark_eV": null, "upper_mark_eV": -0.7}, "La 4f": {"electrons_per_atom": 0.2, "centre_eV": -2.26, "lower_mark_eV": -6.3, "upper_mark_eV": -0.5}, "Fe 3d": {"electrons_per_atom": 6.6, "centre_eV": -2.88, "lower_mark_eV": -5.3, "upper_mark_eV": -1.1}, "C 2p": {"electrons_per_atom": 3.1, "centre_eV": -3.41, "lower_mark_eV": -6.9, "upper_mark_eV": -1.4}}, "states_at_the_fermi_level_per_eV_per_atom": 0.21, "mean_states_per_eV_per_atom_in_ranges_from_the_fermi_level": {"−1.5 to 0 eV": 0.43, "−0.3 to 0 eV": 0.27, "0 to 0.3 eV": 0.4, "0 to 1.5 eV": 0.69}, "shares_at_the_fermi_level_percent": {"La 5d": 47, "C 2p": 19, "Fe 3d": 19, "La 4f": 7, "the rest": 7}, "states_at_the_fermi_level_per_eV_per_atom_of_its_element": {"La 5d": 0.26, "La 4f": 0.042, "Fe 3d": 0.26, "C 2p": 0.086}}, "ground_state": {"method": "r²SCAN", "program": "our DFT code", "energy_above_hull_meV_per_atom": 6, "magnetic_order": "antiferromagnetic", "kind_of_order_is_decided_in_this_method": false}, "notes_on_the_results": {"notes": ["Part of La 5d lies far down, among the s bands, which pull its lower mark down to −9.0 eV, so that isn't given as a value.", "Within 1.5 eV of the Fermi level the density of states, per eV and atom and averaged over about 0.1 eV, is highest (1.01) at the upper end of that range. Within 1.5 eV of the Fermi level it is lowest (0.14) at −0.55 eV.", "The remaining notes are on the crystal's structure and ground state.", "The magnetic order is undecided, since the lowest states are too close to rank with confidence.", "A non-collinear magnetic order, of which none was calculated, is likely to be lower.", "In its magnetic order, a distortion shifts atoms by up to 0.02 Å, which is averaged out in the structure that is given."]}, "run_times": {"this_property": ["Our DFT code, r²SCAN single point with density of states (64 atoms, 84 k-points, 288-point k-mesh for the density of states, spin-polarised): 2.8 h on 16 vCPUs (Intel Xeon)."]}}